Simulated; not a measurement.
{"material": "amorphous Ge₃₈Se₃₄Te₂₈", "family": "selector and phase-change alloys", "design": {"base": "Te", "second": "Se", "second_percent": 34, "third": "Ge", "third_percent": 38, "fourth": null, "fourth_percent": 0}, "nominal_atomic_percent": {"Ge": 38.0, "Se": 34.0, "Te": 28.0}, "method": "One cell of this glass, which learned potentials quenched from the melt and DFT then relaxed. One cell's values scatter about the glass's. The melts were cooled under a load, which was chosen to bring six trial glasses near their measured densities. So fast a quench leaves more disorder than a real glass has, and the composition may really crystallise or unmix. VASP then calculated the cells in r²SCAN+rVV10 at one k-point, without spin. A cell counts as relaxed if no force is over 0.15 eV/Å. A learned potential proposes how the ions follow a strain or a field, and directions in which it slides are pinned. That can leave one cell's modulus a fifth too high. The moduli are Voigt's averages, an upper bound. Neighbours are counted within 0.4 Å of the sum of their covalent radii but not across four-membered rings, and their means are over the atoms. The mean bond length averages each kind of bond's median. The formation energy is from the elements' crystals and molecules, whose runs had their own cutoff and k-meshes, with no correction. The electrons' responses are plain r²SCAN's. The spectrum is of independent electrons on a finer mesh, with the empty bands raised by HSE06's shift. Tauc's line is fitted where α is 100,000 to 400,000 per cm. The index is at 1550 nm, from that spectrum alone. The index leaves out the defects' absorption, below the Tauc gap or under 0.25 eV in r²SCAN. A nearly gapless cell's index can be a fifth from the others'.", "check_against_measurements": {"summary": "Against measurements on chalcogenide films and glasses, this method's mean error, and its root-mean-square error in a change, were: density 3% low and 4% (32 cases, and 1 with no value); Young's modulus 14% low and 20% (32 cases); index 7% high and 11% (18 cases); dielectric constant κ 4% high and 24% (8 cases, and 2 with no value); Tauc gap 22% low and 29% (27 cases). Over amorphous materials of all sorts, they were 1% high and 2% for 50 bond lengths, and 1% high and 13% for 53 coordination numbers. Between like materials the Tauc gap did no better than predicting no change. There were too few cases to judge dielectric constant κ. No formation energy or thermal conductivity was compared.", "properties": {"density": {"bar": "met", "least_change_taken_as_resolved": "10%"}, "Young's modulus": {"bar": "missed, with an error in a change of 20%, against a bar of 13% and 44% for predicting no change", "least_change_taken_as_resolved": "22%"}, "refractive index": {"bar": "missed, with an error in a change of 11%, against a bar of 3.5% and 22% for predicting no change", "least_change_taken_as_resolved": "13%"}, "mean bond length": {"bar": "missed, with an error in a change of 2.7% among films, against a bar of 2% and 22% for predicting no change", "least_change_taken_as_resolved": "4%"}, "mean coordination number": {"bar": "missed, with an error in a change of 13% (15% among films), against a bar of 10% and 69% for predicting no change", "least_change_taken_as_resolved": "17%"}}, "failed": {"Tauc gap, between like materials": "an error in a change of 29%, against a bar of 9% and 24% for predicting no change"}}, "atoms_in_the_cell": {"Ge": 38, "Se": 34, "Te": 28}, "density_g_per_cm3": 4.882, "youngs_modulus_gpa": 20.748, "mean_coordination": 2.74, "mean_bond_length_angstrom": 2.514, "formation_energy_ev_per_atom": -0.08, "bulk_modulus_gpa": 18.564, "shear_modulus_gpa": 7.896, "failures": [], "structure_from_the_learned_potential": {"cubic_cell_side_angstrom": 14.514, "positions_angstrom": {"Ge": [[0.624, 9.758, 13.668], [4.143, 3.569, 4.466], [8.081, 11.571, 1.815], [1.203, 12.912, 2.909], [12.886, 11.316, 11.119], [10.637, 0.711, 0.706], [4.331, 11.824, 0.602], [0.226, 5.737, 13.192], [6.365, 8.781, 8.331], [8.877, 1.822, 2.042], [0.995, 9.194, 10.014], [13.705, 11.881, 4.774], [10.837, 3.615, 3.992], [5.458, 1.108, 9.774], [3.621, 4.117, 11.369], [3.926, 6.959, 9.412], [12.946, 8.235, 4.266], [6.434, 6.643, 3.609], [0.775, 1.519, 13.034], [2.777, 3.034, 8.004], [11.095, 5.071, 12.75], [11.79, 10.832, 1.11], [1.842, 9.367, 6.509], [9.745, 12.187, 9.763], [5.614, 5.985, 0.205], [10.142, 3.848, 10.178], [9.228, 0.129, 9.168], [10.095, 6.945, 4.909], [7.553, 13.394, 0.222], [7.646, 5.794, 12.317], [0.576, 12.436, 7.987], [6.589, 12.584, 8.25], [3.516, 5.808, 1.644], [2.35, 0.143, 5.543], [12.512, 2.084, 14.172], [10.588, 13.856, 4.145], [12.167, 4.78, 6.944], [5.12, 13.292, 3.525]], "Se": [[13.158, 9.155, 10.221], [11.941, 10.382, 3.77], [14.077, 10.452, 6.821], [2.073, 11.228, 9.488], [1.89, 8.435, 12.084], [9.509, 14.029, 13.531], [4.928, 9.125, 10.154], [1.502, 7.569, 8.355], [5.131, 3.114, 8.527], [0.892, 0.696, 3.822], [12.002, 5.314, 10.556], [7.45, 11.716, 10.274], [9.924, 3.01, 12.424], [7.993, 14.208, 7.189], [13.186, 1.714, 11.939], [7.257, 7.136, 1.47], [5.803, 7.267, 12.685], [5.316, 6.92, 7.344], [5.822, 10.75, 2.251], [14.435, 1.175, 0.729], [3.346, 3.485, 2.244], [9.454, 1.516, 4.393], [10.611, 11.232, 11.777], [4.549, 13.674, 8.782], [9.468, 9.913, 0.88], [12.682, 4.571, 14.508], [11.465, 6.862, 2.935], [7.643, 1.056, 10.72], [11.955, 13.929, 2.208], [3.553, 13.874, 1.594], [9.778, 4.736, 5.917], [9.621, 6.854, 13.221], [14.388, 11.892, 12.912], [4.097, 7.164, 3.551]], "Te": [[4.74, 1.147, 5.265], [2.43, 4.702, 6.059], [10.099, 10.69, 7.658], [2.608, 9.862, 0.905], [6.626, 4.251, 4.615], [13.292, 3.706, 4.738], [8.967, 8.467, 8.859], [7.921, 8.361, 4.915], [1.105, 6.728, 1.039], [2.855, 12.161, 4.994], [6.846, 3.825, 13.847], [2.075, 3.766, 13.621], [12.035, 13.533, 6.221], [1.369, 3.841, 9.995], [7.905, 5.167, 9.789], [0.98, 7.975, 4.328], [11.947, 7.633, 6.645], [4.376, 1.513, 12.136], [2.276, 14.183, 12.013], [1.445, 0.793, 7.867], [6.492, 0.907, 1.576], [5.876, 10.716, 6.633], [13.102, 13.317, 9.556], [10.913, 2.045, 8.453], [8.481, 12.335, 4.258], [5.859, 12.34, 13.072], [12.968, 8.528, 14.512], [9.414, 4.322, 1.854]]}}, "structure_relaxed_by_dft": {"cubic_cell_side_angstrom": 14.529, "positions_angstrom": {"Ge": [[0.687, 9.652, 13.714], [4.189, 3.514, 4.433], [8.131, 11.63, 1.828], [1.142, 12.779, 2.975], [12.847, 11.238, 11.211], [10.582, 0.781, 0.725], [4.365, 11.772, 0.603], [0.173, 5.829, 13.178], [6.422, 8.766, 8.228], [8.795, 1.818, 2.087], [0.968, 9.075, 10.032], [13.75, 11.945, 4.844], [10.764, 3.591, 4.087], [5.424, 1.128, 9.783], [3.616, 4.173, 11.143], [3.941, 6.853, 9.277], [12.926, 8.378, 4.25], [6.421, 6.625, 3.648], [0.706, 1.638, 13.048], [2.692, 2.979, 7.889], [11.052, 5.103, 12.716], [11.883, 10.956, 1.078], [1.88, 9.396, 6.592], [9.724, 12.204, 9.925], [5.644, 5.944, 0.221], [10.249, 3.983, 9.99], [9.479, 0.282, 9.522], [10.094, 7.057, 4.933], [7.571, 13.398, 0.184], [7.613, 5.746, 12.274], [0.592, 12.402, 8.152], [6.735, 12.65, 8.368], [3.542, 5.729, 1.621], [2.395, 0.044, 5.558], [12.457, 2.164, 14.204], [10.597, 13.93, 4.205], [12.35, 4.758, 6.925], [5.108, 13.312, 3.467]], "Se": [[13.154, 9.108, 10.241], [11.944, 10.552, 3.729], [14.101, 10.485, 6.896], [2.112, 11.092, 9.539], [1.849, 8.227, 12.09], [9.532, 14.072, 13.526], [5.004, 8.937, 10.116], [1.428, 7.475, 8.34], [5.034, 3.144, 8.515], [0.933, 0.588, 3.83], [12.031, 5.509, 10.582], [7.41, 11.549, 10.344], [9.923, 3.053, 12.219], [8.219, 14.271, 7.469], [13.128, 1.839, 11.956], [7.212, 7.163, 1.507], [5.733, 7.182, 12.7], [5.271, 6.954, 7.194], [5.88, 10.776, 2.292], [14.411, 1.323, 0.748], [3.512, 3.372, 2.182], [9.372, 1.537, 4.46], [10.611, 11.02, 11.893], [4.611, 13.683, 8.76], [9.563, 9.962, 0.979], [12.599, 4.63, 14.527], [11.447, 6.994, 2.926], [7.51, 1.096, 10.833], [11.939, 14.036, 2.245], [3.471, 13.785, 1.584], [9.883, 4.855, 5.998], [9.54, 6.846, 13.235], [14.509, 11.774, 12.893], [4.065, 7.03, 3.6]], "Te": [[4.789, 1.119, 5.283], [2.401, 4.678, 5.926], [10.133, 10.703, 7.759], [2.796, 9.665, 0.805], [6.657, 4.254, 4.703], [13.227, 3.476, 4.632], [9.008, 8.421, 8.84], [7.857, 8.398, 4.929], [1.085, 6.665, 1.084], [2.877, 12.061, 5.0], [6.867, 3.784, 13.851], [2.077, 3.867, 13.489], [12.043, 13.565, 6.282], [1.289, 3.813, 9.891], [7.88, 5.2, 9.727], [0.94, 8.35, 4.193], [11.855, 7.98, 6.595], [4.294, 1.522, 12.152], [2.184, 14.284, 12.039], [1.459, 0.671, 7.892], [6.436, 0.879, 1.526], [5.982, 10.843, 6.659], [13.126, 13.295, 9.706], [11.163, 2.42, 8.15], [8.481, 12.423, 4.298], [5.876, 12.294, 13.077], [13.024, 8.544, 0.123], [9.449, 4.319, 1.925]]}}, "run_times": ["melt and quench on a learned NEP in LAMMPS, and an anneal on PET-MAD-S 1.6, 6 runs (100 atoms): 947 to 1,739 s each on 4 vCPUs (AMD EPYC).", "r²SCAN+rVV10 relaxation in VASP, 6 runs (100 atoms): 485 to 1,305 s each on 16 vCPUs (AMD EPYC, Intel Xeon).", "r²SCAN response to a field in VASP, 4 runs (100 atoms): 1,260 to 3,205 s each on 16 vCPUs (AMD EPYC, Intel Xeon).", "r²SCAN+rVV10 force constants in VASP, 4 runs (100 atoms): 527 to 1,387 s each on 16 vCPUs (AMD EPYC).", "r²SCAN+rVV10 elastic constants in VASP, 6 runs (100 atoms): 683 to 1,441 s each on 16 vCPUs (AMD EPYC, Intel Xeon).", "HSE06 levels in VASP, 4 runs (100 atoms): 238 to 276 s each on 16 vCPUs (AMD EPYC).", "r²SCAN optical spectrum in VASP, 4 runs (100 atoms): 355 to 691 s each on 16 vCPUs (AMD EPYC, Intel Xeon)."]}